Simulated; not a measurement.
{"formula": "CaNbVIr2", "space_group": "I-4m2", "property": "magnetic ground state among collinear orders", "method": {"name": "r²SCAN", "program": "dft", "known_error": "On metals of V to Ni other than oxides and halides in our tests, it told rightly whether a magnet has a net moment or is an antiferromagnet in 82 of 96, made strong magnets' net moments 14% too large on average, and gave moments to 13 of 22 that have no magnetic order. Its competing phases and elements may have used any of our builds. Put on one zero, their energies agreed within 0.13 meV per atom in nine of ten, but about one magnetic run in fifty ended in another state."}, "notes": ["The moments are spins alone, and a site's is that within a sphere whose radius is about 0.4 of its atom's shortest bond.", "The polarisation is averaged over about 0.1 eV.", "Moments that are too large can reverse the polarisation's sign, as they do in iron.", "In our tests r²SCAN made most magnetic metals' net moments too large, a few by over half. A weak moment can be several times too large, and even a large one may not be real."], "caution": "Some of these results are doubtful; see the notes after them.", "structure": {"cell": {"a": 4.341, "c": 10.304}, "sites": [["Ca", "2a", 0, 0, 0], ["Nb", "2c", 0, 0.5, 0.25], ["V", "2d", 0, 0.5, 0.75], ["Ir", "4e", 0, 0, 0.3743]], "relaxed_in": "r²SCAN", "starting_structure": "a calculated one from the Alexandria database"}, "values": {"magnetic_order": "ferromagnetic", "kind_of_order_is_decided_in_this_method": false, "net_moment_μB_per_formula_unit": 0.23, "magnetisation_T": 0.027, "site_moments_μB": {"Nb": -0.09, "V": 0.38, "Ir": -0.04}, "spin_polarisation_at_fermi_level_percent": 32, "list_of_orders": [{"order": "parallel spins (0.5 μB on V)", "energy_meV_per_magnetic_atom": 0}, {"order": "no moments", "energy_meV_per_magnetic_atom": 1.9}]}, "ground_state": {"method": "r²SCAN", "program": "dft", "energy_above_hull_meV_per_atom": 67}, "notes_on_the_results": {"notes": ["By their coarse meshes of k-points, the list's energies can be several meV off.", "The magnetic order is undecided, since the lowest states are too close to rank with confidence. The values are for one of them. DFT often gives a metal weak moments that the real one lacks, so this one's may not be real.", "This is the lowest state found from five collinear starts. The list's distances and energies, per V, are from rougher runs with fewer k-points, on the structure relaxed from parallel spins. With the full k-points, and relaxed only where that promised a gain, the best other state lies 1.2 meV per V higher.", "Its bands and formation energy have no values with spin–orbit coupling, since the further runs for that didn't find the crystal's magnetic state again."]}}